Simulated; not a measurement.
{"formula": "Fe2Cl13", "space_group": "P-1", "property": "electric field gradients and quadrupole couplings", "method": {"name": "r²SCAN+U+rVV10 (U = 2.5 eV on Fe)", "program": "dft", "known_error": "In our tests on 74 crystals, none a known magnet or with a U, 83 quadrupole couplings lay typically 10% from the measured ones, but small ones can be far off, and in four salts with nearly degenerate d orbitals Fe's Mössbauer splittings were mostly 1.6 to 3 times too large."}, "notes": ["The gradients are for atoms at rest. Vzz is the tensor's principal value of largest size. A coupling is the size of eQVzz/h, for the isotope's tabulated quadrupole moment Q (Stone, IAEA, INDC(NDS)-0833, 2021). A site's number counts its element's sites in the structure's order.", "The gradients are those of the magnetic state, whose order, uneven filling of the orbitals or slight distortion can give a site a gradient or an asymmetry that the structure's symmetry forbids. Where it makes a site's atoms differ, the largest is given. An NQR line leaves out the hyperfine field of that order, which would split it.", "The remaining notes are on the crystal's structure and ground state.", "In our tests on five chlorides and bromides, the gap in r²SCAN with a U was up to 1.5 eV too narrow.", "r²SCAN+U+rVV10 can choose the wrong magnetic order, or give one to a crystal that really has none."], "caution": "Some of these results are doubtful; see the notes after them.", "values": {"sites": {"Fe": {"Vzz_1e21_V_per_m2": 6.89, "asymmetry": 0.69}, "Cl1": {"Vzz_1e21_V_per_m2": 17.4, "asymmetry": 0.02, "Vzz_axis": "towards a neighbouring Fe", "isotope": "35Cl", "quadrupole_coupling_size_MHz": 34.4, "highest_NQR_line_MHz": 17.2}, "Cl2": {"Vzz_1e21_V_per_m2": 11.4, "asymmetry": 0.11, "Vzz_axis": "towards a neighbouring Fe", "isotope": "35Cl", "quadrupole_coupling_size_MHz": 22.5, "highest_NQR_line_MHz": 11.3}, "Cl3": {"Vzz_1e21_V_per_m2": 54.7, "asymmetry": 0.02, "Vzz_axis": "towards a neighbouring Cl", "isotope": "35Cl", "quadrupole_coupling_size_MHz": 108, "highest_NQR_line_MHz": 54.1}, "Cl4": {"Vzz_1e21_V_per_m2": 55.1, "asymmetry": 0.01, "Vzz_axis": "towards a neighbouring Cl", "isotope": "35Cl", "quadrupole_coupling_size_MHz": 109, "highest_NQR_line_MHz": 54.4}, "Cl5": {"Vzz_1e21_V_per_m2": 55.6, "asymmetry": 0.06, "Vzz_axis": "towards a neighbouring Cl", "isotope": "35Cl", "quadrupole_coupling_size_MHz": 110, "highest_NQR_line_MHz": 54.9}, "Cl6": {"Vzz_1e21_V_per_m2": 10.6, "asymmetry": 0.01, "Vzz_axis": "towards a neighbouring Fe", "isotope": "35Cl", "quadrupole_coupling_size_MHz": 20.9, "highest_NQR_line_MHz": 10.5}, "Cl7": {"Vzz_1e21_V_per_m2": 18.0, "asymmetry": 0.9, "Vzz_axis": "at 69° to its shortest bond (to Fe)", "isotope": "35Cl", "quadrupole_coupling_size_MHz": 35.6, "highest_NQR_line_MHz": 20.0}}}, "structure": {"cell": {"a": 8.301, "b": 7.723, "c": 8.761, "alpha": 74.65, "beta": 57.41, "gamma": 61.19}, "sites": [["Fe", "2i", -0.2288, 0.2913, 0.1596], ["Cl", "1a", 0, 0, 0], ["Cl", "2i", 0.063, 0.6172, 0.7797], ["Cl", "2i", 0.0764, 0.234, 0.5575], ["Cl", "2i", 0.1742, 0.8258, 0.3342], ["Cl", "2i", 0.4882, 0.0101, 0.8903], ["Cl", "2i", 0.51, 0.2486, 0.3997], ["Cl", "2i", 0.3238, 0.4951, 0.0351]], "relaxed_in": "r²SCAN+U+rVV10 (U = 2.5 eV on Fe)", "starting_structure": "a calculated one from the Alexandria database"}, "ground_state": {"method": "r²SCAN+U+rVV10", "program": "dft", "energy_above_hull_meV_per_atom": 75, "magnetic_order": "antiferromagnetic"}, "notes_on_the_results": {"notes": ["By Löwdin's projections, Cl3's p orbital along the axis of Vzz holds 1.07 electrons, and the two across it 1.98 each on average; Cl4's p orbital along the axis of Vzz holds 1.07 electrons, and the two across it 1.98 each on average; Cl5's p orbital along the axis of Vzz holds 1.05 electrons, and the two across it 1.97 each on average. These counts move charge from anions to cations, so they compare only between sites with like neighbours, and to about 0.03 electron. In our tests such counts followed large changes of a gradient, but not always those of about 10%.", "Where the asymmetry is near 1, Vzz's sign and axis say little.", "The remaining notes are on the crystal's structure and ground state.", "The crystal's relaxation moved far from the starting structure.", "The electrons with a U may settle in several states, and this is the lowest that a search found in this cell."]}, "run_times": {"this_property": ["r²SCAN+U+rVV10 single point with electric field gradients (30 atoms, 48 k-points, spin-polarised): 2.0 min on 16 vCPUs (Intel Xeon).", "r²SCAN+U+rVV10 single point (30 atoms, 48 k-points, spin-polarised): 3.5 min on 16 vCPUs (Intel Xeon).", "Together these used 87 vCPU-minutes."]}}